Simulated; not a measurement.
{"formula": "CaLa8Ir4", "space_group": "C2/m", "property": "Bader charges", "method": {"name": "r²SCAN, with Bader's analysis of the density", "program": "our DFT code", "known_error": "In our tests on over 100 crystals, our DFT code's and VASP's mean charges of an element differed by 0.01 e in the median, and by about 0.3 e at most, in perchlorates, where our DFT code's match a calculation with all the electrons."}, "notes": ["Sites are numbered by element in the order of the structure's list, and are given only where an element's atoms differ by 0.05 e or more.", "A Bader charge is not an oxidation state: in a salt it's usually smaller, and in an alloy it also counts how the atoms share the space.", "Our own script averages the atoms' charges, and gives any maximum of the density on a bond between two like atoms of a non-metal or metalloid to those atoms.", "Electrons between the atoms, as in an electride, count as an atom's unless the density has a maximum there.", "The values leave out spin–orbit coupling."], "structure": {"cell": {"a": 20.58, "b": 4.271, "c": 13.97, "beta": 131.81}, "sites": [["Ca", "2a", 0, 0, 0], ["La", "4i", 0.0429, 0, 0.7387], ["La", "4i", 0.288, 0, 0.9279], ["La", "4i", 0.3353, 0, 0.6533], ["La", "4i", 0.3642, 0, 0.4093], ["Ir", "4i", 0.1451, 0, 0.4639], ["Ir", "4i", 0.3375, 0, 0.1781]], "relaxed_in": "r²SCAN", "starting_structure": "a calculated one from the Alexandria database"}, "values": {"mean_charges_e": {"Ca": -0.07, "La": 1.09, "Ir": -2.16}, "charges_of_unlike_sites_e": {"La1": 1.11, "La2": 1.06, "La3": 1.03, "La4": 1.16}, "mean_basin_volumes_Å3": {"Ca": 51.7, "La": 32.2, "Ir": 37.2}}, "ground_state": {"method": "r²SCAN", "program": "our DFT code", "energy_above_hull_meV_per_atom": 8, "magnetic_order": "none"}, "run_times": {"this_property": ["Our DFT code, r²SCAN single point with Bader charges (13 atoms, 192 k-points): 25 s on 16 vCPUs (AMD EPYC)."]}}